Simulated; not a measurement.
{"formula": "Mg6RhBi2", "space_group": "P-62m", "property": "relaxed structure and formation energy", "method": {"name": "r²SCAN", "program": "dft", "known_error": "On compounds other than oxides and halides in our tests, it missed measured formation enthalpies by 0.06 eV per atom and volumes by 1.6% on average. Its competing phases and elements may have used any of our builds. Put on one zero, their energies agreed within 0.13 meV per atom in nine of ten, but about one magnetic run in fifty ended in another state."}, "notes": ["A learned potential took the relaxation's first steps, and DFT finished it. No distortion of lower symmetry was looked for, except any that an order of spins or orbitals brings, so the crystal may be unstable against one.", "The values with spin–orbit coupling rest on a further run, with no atom moved. All the others leave it out.", "The hull is built from a list of measured and predicted phases of these elements, in the same method. Most of those were relaxed by a learned potential and then loosely by DFT, which in a few left the potential's cell as it was.", "In our tests the cohesive energies of 22 transition metals missed by 0.4 eV per atom on average, and a compound carries its elements' errors in proportion.", "Without spin–orbit coupling, which lowers free atoms of Tl, Pb, Bi and Po, the cohesive energy is too high.", "The states at the Fermi level are averaged over about 0.1 eV.", "A label such as Mg1 counts that element's sites, in the structure's order.", "The formation energy is relative to hcp Mg, fcc Rh and rhombohedral Bi."], "values": {"formation_energy_eV_per_atom": -0.291, "energy_above_hull_meV_per_atom": 42, "cohesive_energy_eV_per_atom": 2.54, "band_gap_eV": 0.0, "states_at_fermi_level_per_eV_per_atom": 0.41, "unenhanced_sommerfeld_coefficient_mJ_per_K2_per_mol_of_atoms": 0.98, "density_g_per_cm3": 5.39, "volume_Å3_per_atom": 22.84, "magnetic_order": "none", "formation_energy_with_spin_orbit_eV_per_atom": -0.283, "band_gap_with_spin_orbit_eV": 0.0, "states_at_fermi_level_with_spin_orbit_per_eV_per_atom": 0.44, "dimensions_of_bonding": 3, "is_polar": false, "nearest_neighbours_Å": {"Mg–Rh": 2.71, "Mg–Bi": 2.97}, "neighbours": {"Mg1": "1 Rh at 2.71 Å, 4 Mg at 3.18 Å and 4 Bi at 3.20 Å", "Mg2": "2 Rh at 2.72 Å, 2 Bi at 2.97 Å and 6 Mg (2 at 2.98 and 4 at 3.18 Å)", "Rh": "9 Mg (3 at 2.71 and 6 at 2.72 Å) [tricapped trigonal prism]", "Bi": "9 Mg (3 at 2.97 and 6 at 3.20 Å)"}, "lowest_mixture_of_other_formulas": [{"formula": "Mg3Bi2", "space_group": "Ia-3", "share_of_atoms": 0.556, "formation_energy_eV_per_atom": -0.324, "structure_is_from": "the Materials Project"}, {"formula": "Mg2Rh", "space_group": "I4/mmm", "share_of_atoms": 0.256, "formation_energy_eV_per_atom": -0.429, "structure_is_from": "the Materials Project"}, {"formula": "Mg44Rh7", "space_group": "F-43m", "share_of_atoms": 0.189, "formation_energy_eV_per_atom": -0.228, "structure_is_from": "the Materials Project"}], "energy_above_that_mixture_meV_per_atom": 42}, "structure": {"cell": {"a": 7.509, "c": 4.21}, "sites": [["Mg", "3f", 0.3612, 0, 0], ["Mg", "3g", 0.7706, 0, 0.5], ["Rh", "1a", 0, 0, 0], ["Bi", "2d", "1/3", "2/3", 0.5]], "relaxed_in": "r²SCAN", "before_relaxation": {"source": "a calculated one from the Alexandria database", "space_group": "P-62m", "cell": {"a": 7.894, "c": 3.893}, "sites": [["Mg", "3f", 0.3533, 0, 0], ["Mg", "3g", 0.7673, 0, 0.5], ["Rh", "1a", 0, 0, 0], ["Bi", "2d", "1/3", "2/3", 0.5]]}}, "notes_on_the_results": {"notes": ["Another structure of this formula, one from Alexandria in space group P-62m too, with much the same sites, lies 13 meV per atom below the crystal. That structure has a formation energy of −0.304 eV per atom and 22.8 Å³ per atom, and is listed with 9 atoms in its primitive cell. On its own mesh of k-points, that structure's gap is zero in r²SCAN.", "No lower state came from starting with parallel or opposed spins."]}, "run_times": {"relaxation_and_ground_state": ["The learned potential PET-MAD, first guess at the structure, which DFT may not use (9 atoms): 14 s on 4 vCPUs (Intel Xeon).", "r²SCAN single point, 8 runs (9 atoms): from 9 s (225 k-points, light settings) to 22 s (588 k-points) on 4 vCPUs (AMD EPYC), summing to 1.9 min.", "r²SCAN single point, 3 runs (18 atoms, spin-polarised, light settings): from 14 s (5×5×5 k-mesh) to 30 s (162 k-points) on 16 vCPUs (AMD EPYC), summing to 60 s.", "r²SCAN relaxation (9 atoms, 225 k-points, 5 steps): 20 s on 4 vCPUs (AMD EPYC).", "r²SCAN relaxation (9 atoms, 588 k-points, 8 steps): 18 s on 16 vCPUs (AMD EPYC).", "r²SCAN single point with band energies (9 atoms, 270 k-points, bands at 120 k-points): 12 s on 16 vCPUs (AMD EPYC).", "r²SCAN single point with density of states (9 atoms, 112 k-points, 896-point k-mesh for the density of states): 19 s on 4 vCPUs (AMD EPYC).", "r²SCAN+SOC single point with density of states (9 atoms, 112 k-points, 896-point k-mesh for the density of states): 11 s on 16 vCPUs (AMD EPYC).", "Together these used 38 vCPU-minutes."]}}